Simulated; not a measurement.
{"formula": "TaV(PO4)3", "space_group": "R3c", "property": "spontaneous polarisation and its reversal", "method": {"name": "r²SCAN+U (U = 1 eV on V), by the Berry phase along a path from a relaxed non-polar structure, at 0 K", "program": "The DFT code, with our own scripts for that structure, the path, the branch and the barrier", "known_error": "The error of these figures isn't known, since our tests against measurement counted no such run."}, "notes": ["Of three far references that were found, DFT was given only the two that a learned potential, PET-OMat, chose after relaxing each itself. No value here is the potential's.", "References were sought only in the crystal's primitive cell. An antipolar order that needs a larger cell wasn't tried, and could lie far lower, even below the crystal.", "The search can miss a real ferroelectric, as in our tests it did NaNO₂, which reverses by turning its groups.", "The values leave out spin–orbit coupling.", "The remaining notes are on the crystal's structure and ground state.", "r²SCAN+U can choose the wrong magnetic order, or give one to a crystal that really has none.", "A U can give moments to a compound with one d electron that really has none, as it does the metal SrVO₃, and VO₂, whose ions really pair."], "caution": "Some of these results are doubtful; see the notes after them.", "values": {"spontaneous_polarisation_μC_per_cm2": null, "switching_barrier_upper_bound_meV_per_atom": null, "polar_well_depth_upper_bound_meV_per_atom": null, "ideal_switching_field_upper_bound_MV_per_cm": null}, "structure": {"cell": {"a": 8.6, "c": 21.62}, "sites": [["Ta", "6a", 0, 0, -0.0014], ["V", "6a", 0, 0, 0.2181], ["P", "18b", 0.0561, 0.3777, 0.2775], ["O", "18b", 0.0201, 0.1931, 0.5531], ["O", "18b", 0.0357, 0.1933, 0.27], ["O", "18b", 0.1565, 0.4661, 0.6166], ["O", "18b", 0.1657, 0.467, 0.335]], "relaxed_in": "r²SCAN+U (U = 1 eV on V)", "starting_structure": "a guess, made by putting other elements into another crystal's structure, and relaxing or resizing it with learned potentials"}, "ground_state": {"method": "r²SCAN+U", "program": "dft", "energy_above_hull_meV_per_atom": 0, "magnetic_order": "ferromagnetic", "kind_of_order_is_decided_in_this_method": false}, "notes_on_the_results": {"notes": ["This run failed a check, so its figures are only in these notes, as calculated, and aren't given as values. The route that was found is so long and so high that it says little of the crystal's own polarisation.", "The polarisation came out as 90.8 μC/cm², along −c. The polarisation is the change from the reference, a non-polar structure halfway to the reversed crystal, on the one branch that the Berry phase follows over 11 points of a path from there to the crystal, which are interpolated and not relaxed. It is the charge that this route carries, and one that moves other atoms, or turns whole molecules, can give another size or the opposite sign.", "Relaxed with its symmetry held, the reference has space group R-3c, and came out 204 meV per atom above the crystal.", "With its own axes and origin, it has a = 8.65 Å and c = 19.645 Å, with Ta at 6a (0, 0, 0.25), V at 6b (0, 0, 0), P at 18e (0.3118, 0, 0.25), O at 36f (0.0005, 0.1792, 0.5592) and O at 36f (0.0401, 0.2074, 0.3065).", "From the reference to the crystal, the crystal's sites move along the polarisation by Ta −0.29, V +0.37, P +0.89, O1 −0.24, O2 +0.53, O3 −0.46 and O4 +0.17 Å, measured from the mean of the O atoms. The largest shift in any direction is 1.23 Å, of O.", "Barrier to reversal: at most 1258 meV per atom, at 48% of the way from the crystal to the reference. The points between the two are interpolated and not relaxed, so the hump may be far smaller or absent on a better path, and another route could be easier. Without the hump, the barrier would be the reference's own height.", "Ideal switching field: at most 713 MV/cm, from the path's steepest slope of the energy against the polarisation, with the whole crystal turning over at once. Real crystals switch at far lower fields, by moving the walls between domains, if they don't break down first.", "The path has a gap at every point that was calculated, and the reference's is 0.81 eV.", "Another reference, in space group R-3c, lies 120 meV per atom above the crystal, so the polar well is at most that deep. Its unrelaxed path's barrier is 1473 meV per atom. By that route the polarisation would be 96.8 μC/cm² along +c, since other atoms end in other places, and so more or less charge is carried across the crystal.", "The search found only far references, which take a large shear, or a shift of over 1.2 Å for some atom or 0.56 Å as a root mean square. A real crystal may well not switch by so long a route.", "With a U this crystal's electrons have several states, which weren't searched again in the reference. That could therefore lie lower, so its energy, the well's depth and the field aren't given as values. Where a reference slides back into the crystal, it is relaxed again from a symmetric filling of the orbitals, which can leave it tens of meV per atom too high.", "A path with a barrier of over 300 meV per atom doesn't show that a field could reverse the crystal.", "The remaining notes are on the crystal's structure and ground state.", "The magnetic order is undecided, since the lowest states are too close to rank with confidence.", "The gap depends on the order: in r²SCAN+U and on the same k-points, another state, with opposed spins and no net moment, has a gap that is 0.15 eV wider."]}, "run_times": {"this_property": ["The learned potential PET-OMat, screening of polarisation-switching paths (34 atoms, 3 paths): 23 s on 4 vCPUs (AMD EPYC).", "r²SCAN+U relaxation, 4 runs (34 atoms, spin-polarised): from 11 s (50 k-points, 2 steps) to 41 s (3×3×3 k-mesh, 10 steps) on 16 vCPUs (AMD EPYC), summing to 96 s.", "r²SCAN+U single point, 2 runs (34 atoms, 98 k-points, spin-polarised): 17 to 27 s each on 16 vCPUs (AMD EPYC).", "r²SCAN+U single point with band energies, 4 runs (34 atoms, 98 k-points, spin-polarised): from 13 s (bands at 3 k-points) to 39 s (bands at 35 k-points) on 16 vCPUs (AMD EPYC), summing to 1.9 min.", "r²SCAN+U single point with Berry-phase polarisation, 31 runs (34 atoms, 3×3×3 k-mesh, spin-polarised): 25 to 61 s each on 4 vCPUs, summing to 22 min.", "Together these used 2.6 vCPU-hours."]}}